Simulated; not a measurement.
{"formula": "Ag3MnSe4", "space_group": "I-42m", "property": "magnetic ground state among collinear orders", "method": {"name": "r²SCAN+rVV10", "program": "dft", "known_error": "On metals of V to Ni other than oxides and halides in our tests, it told rightly whether a magnet has a net moment or is an antiferromagnet in 82 of 96, made strong magnets' net moments 14% too large on average, and gave moments to 13 of 22 that have no magnetic order. Its competing phases and elements may have used any of our builds. Put on one zero, their energies agreed within 0.13 meV per atom in nine of ten, but about one magnetic run in fifty ended in another state."}, "notes": ["The moments are spins alone, and a site's is that within a sphere whose radius is about 0.4 of its atom's shortest bond.", "A label such as Ag1 counts that element's sites, in the structure's order.", "The polarisation is averaged over about 0.1 eV.", "Moments that are too large can reverse the polarisation's sign, as they do in iron.", "In our tests, without rVV10, r²SCAN made most magnetic metals' net moments too large, a few by over half. A weak moment can be several times too large, and even a large one may not be real.", "Without a U, r²SCAN+rVV10 can turn an insulating sulfide or selenide with moments into a metal, as r²SCAN did GaV₄S₈ in our tests, though most such metals had no gap in HSE06 either."], "caution": "Some of these results are doubtful; see the notes after them.", "values": {"magnetic_order": "ferromagnetic", "kind_of_order_is_decided_in_this_method": true, "net_moment_μB_per_formula_unit": 2.03, "magnetisation_T": 0.12, "site_moments_μB": {"Ag1": -0.12, "Ag2": -0.13, "Mn": 3.26, "Se": -0.18}, "spin_polarisation_at_fermi_level_percent": 68, "list_of_orders": [{"order": "parallel spins", "energy_meV_per_magnetic_atom": 0}, {"order": "spins opposed in none of the Mn–Mn pairs at 5.94 Å and half at 6.99 Å", "energy_meV_per_magnetic_atom": 28}, {"order": "spins opposed in none of the Mn–Mn pairs at 5.94 Å and all at 6.99 Å", "energy_meV_per_magnetic_atom": 37}, {"order": "spins opposed in half of the Mn–Mn pairs at 5.94 Å and half at 6.99 Å", "energy_meV_per_magnetic_atom": 82}, {"order": "spins opposed in all of the Mn–Mn pairs at 5.94 Å and half at 6.99 Å", "energy_meV_per_magnetic_atom": 113}]}, "structure": {"cell": {"a": 5.905, "c": 11.324}, "sites": [["Ag", "2a", 0, 0, 0], ["Ag", "4d", 0, 0.5, 0.25], ["Mn", "2b", 0, 0, 0.5], ["Se", "8i", 0.2314, 0.2314, 0.384]], "relaxed_in": "r²SCAN+rVV10", "starting_structure": "a calculated one from the Alexandria database"}, "ground_state": {"method": "r²SCAN+rVV10", "program": "dft", "energy_above_hull_meV_per_atom": 158}, "notes_on_the_results": {"notes": ["By their coarse meshes of k-points, the list's energies can be several meV off.", "This is the lowest state found from seven collinear starts. The list's distances and energies, per Mn, are from rougher runs with fewer k-points, on the structure relaxed from parallel spins. With the two compared states relaxed and with the full k-points, the best other state of short period (spins opposed in none of the pairs at 5.94 Å and all at 6.99 Å) lies 37 meV per Mn higher. An order that turns over less often, as with two layers up and two down, or unevenly, as with one spin in four, lies closer to parallel spins, at +28 meV per Mn in the rougher runs, but isn't counted as the best other state.", "The minority spin has a gap of 1.68 eV, with the Fermi level within 0.05 eV of its lower edge."]}}